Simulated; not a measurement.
{"formula": "Li5ReO6", "space_group": "C2/m", "property": "point defect", "of": {"defect": "F on O's site", "site": ["O", "4i", 0.2717, 0, 0.7266]}, "method": {"name": "r²SCAN supercell at one k-point, searched from several starting structures in PBEsol, corrected for its size, and set against HSE06's band edges", "program": "VASP 6.6.1, with our DFT code for the band edges and the permittivity, and pydefect 0.10.1 for the correction"}, "notes": ["Charges from +1 to −1 were calculated, in a supercell of 96 atoms whose images lie 10.0 Å apart. There, at one mean-value k-point, away from Γ, VASP relaxed eleven defect structures with PBEsol, and then, with r²SCAN, the best at each charge that the defect held. A relaxation stops, often at its first step in the second functional, once it is predicted to gain under 4 meV more in the first or 8 meV in the second, and that gain is counted. One that runs out of steps may have up to 50 meV left. The size correction (after Kumagai and Oba) uses a static permittivity of 18 to 25 by axis. Of two sites it is on the one that is lowest at a charge of +1, by 0.08 eV in PBEsol. Its other charges were started only there, and on another site its levels may differ.", "The band edges are HSE06's, by our DFT code, 3.6 eV apart. Aligned by the mean electrostatic potential, HSE06's valence-band top lies 0.75 eV below r²SCAN's, and its conduction-band bottom 0.28 eV above r²SCAN's, whose gap is 2.57 eV with the supercell's settings. These values leave out spin–orbit coupling, which narrows the ground state's gap by 0.08 eV. Unless it is said below, a deep level stays put while those edges move, so its depth changes by that edge's shift.", "Only the nearest neighbours are listed, so longer bonds may be left out.", "The remaining notes are on the crystal's structure and ground state.", "The gap in r²SCAN is typically 20 to 30% too narrow, by our tests."], "caution": "Some of these results are doubtful; see the notes after them.", "values": {"stable_charges": null, "transition_levels": null, "formation_energy_with_fermi_level_at_valence_band_top_eV": null, "formation_energy_with_fermi_level_in_mid_gap_eV": null}, "structure": {"cell": {"a": 5.029, "b": 8.676, "c": 4.997, "beta": 110.03}, "sites": [["Li", "2a", 0, 0, 0], ["Li", "4g", 0, 0.3233, 0], ["Li", "4h", 0, 0.1663, 0.5], ["Re", "2d", 0, 0.5, 0.5], ["O", "4i", 0.2717, 0, 0.7266], ["O", "8j", 0.2304, 0.3468, 0.734]], "relaxed_in": "r²SCAN", "starting_structure": "a measured one from the Crystallography Open Database"}, "ground_state": {"method": "r²SCAN", "program": "our DFT code", "energy_above_hull_meV_per_atom": 0, "magnetic_order": "none"}, "notes_on_the_results": {"notes": ["The defect's levels aren't settled, since at a charge of 0 a run didn't finish or didn't settle.", "The study goes on without counting those runs of the defect, so none of the numbers below is settled. As the Fermi level rises through the gap, the defect's charge goes from +1 to 0. (+1/0) lies 2.58 eV above the valence-band top and 1.02 eV below the conduction-band bottom: its electron traps itself on a single Re (one with 1 F and 5 O neighbours). That comes from the closed shell's own orbital, counted from the band edge, which avoids the self-interaction that spreads such a carrier. This level moves with that edge, so HSE06's shift is no part of its depth.", "At a charge of +1, it has 5 Li at 2.04 to 2.29 Å and 1 Re at 2.23 Å, where O had 1 Re at 1.87 Å and 5 Li at 2.04 to 2.24 Å. At a charge of 0 the defect has the trapped electron. 62% of its orbital is on one Re, with 32% in all on four O nearby. The Re's 5 bonds to O, of 1.76 to 1.86 Å, lengthen by between 0.00 and 0.06 Å, and its bond to F, of 2.23 Å, lengthens by 0.04 Å.", "Formation energy, not settled: −0.88 eV with the Fermi level in mid-gap (−2.68 eV at the valence-band top and −0.10 eV at the conduction-band bottom), under the conditions of growth that favour the defect most, with chemical potentials, counted from the elements at 0 K, of −4.25 eV for F and −2.55 eV for O, in equilibrium with elemental Re, solid LiF from the Materials Project and solid Li₃Re₃O₈ from our own calculations. Where the energy is below zero, the defect would form until it had moved the Fermi level.", "At a charge of 0 the defect can capture a hole from the valence-band top, which frees 2.58 eV. Its luminescence isn't settled, since its levels aren't, so these numbers are only for information. The atoms then move, by 1.0 amu^½ Å in mass-weighted distance, and give 0.93 eV to phonons, so the emission peaks at 1.65 eV. Of that relaxation, 0.40 eV is the correction for the cell's size, mostly for the ions' polarisation beyond it. The motion and its forces are only those within the cell. By the forces that set off that motion, the phonons' mean energy is 85 meV, and so the Huang–Rhys factor is 11. That makes the band 0.66 eV wide at half its height in the cold, and 0.69 eV at 300 K. The two states' parabolas cross 0.73 eV up, which is the classical barrier to capture without light. Any error in HSE06's gap passes into these energies.", "At a charge of −1 the extra electrons spread widely from each of the search's usual starting structures that settled in PBEsol, whose conduction band lies too low. So four distorted starting structures were relaxed again at a k-point where that band lies 0.10 eV higher. None gave a settled structure with those electrons localised in the gap. A DX centre isn't ruled out."], "on_the_method": {"known_error": "Twenty donors' levels were 0.15 eV from measured ones on average, but the seven deeper than 0.1 eV were 0.4 off and the worst 1.4; formation energies were 0.5 eV off for Schottky and Frenkel pairs, nearly all in halides, and a like calculation of neutral oxygen vacancies was 0.8 eV off."}}, "run_times": {"this_property": ["Our DFT code, r²SCAN single point (12 atoms, 100 k-points): 5 s on 4 vCPUs (AMD EPYC).", "Our DFT code, HSE06 single point with band energies (12 atoms, 100 k-points, bands at 6 k-points): 57 s on 16 vCPUs (Intel Xeon).", "Our DFT code, r²SCAN single point with band energies (12 atoms, 6×6×6 k-mesh, bands at 4 k-points): 5 s on 4 vCPUs (AMD EPYC).", "Our DFT code, r²SCAN DFPT Γ-point phonons, permittivity and Born charges with their ground state (12 atoms, 135 k-points, further k-points of its own for the field's response): 17 s on 16 vCPUs (AMD EPYC).", "pydefect, finite-size charge corrections, 14 runs: 2 to 3 s each on 4 vCPUs, summing to 34 s.", "Its runs, timed or not, include those on the perfect crystal, and any on an element, but not those behind its hull of competing phases."]}}